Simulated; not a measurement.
{"series": "The resistivity of foreign atoms on the Cu site 4i (number 1) of CuAl", "what_changes": "the foreign element", "about": "These values are gathered from the members' own records, and the series may have further members that aren't given here. A pair of members is compared in the methods that have both. The methods disagree on it if two put it in opposite orders, each by more than any stated margin, and it's otherwise too close to tell if one is within that margin. Signs are counted likewise. A percentage is null where the mean size is within the margin. Agreement between methods doesn't show that they're right.", "quantities": [{"quantity": "the added resistivity in the dilute limit, in µΩ·cm per at.%, as a mean over directions", "methods_and_checks": ["The cold residual resistivity of a lone relaxed defect, by plane-wave PAW DFT, with no spin–orbit coupling. This method passed its lab check on elemental metals. The main method differed from the measured residual resistivities of 67 solutes and vacancies, in 12 elemental metals, by 30% on average, where our limit for passing is 35%. The 6 vacancies were off by a factor of 1.6 on average (5 too high), and the 12 solutes in cobalt by a factor of 1.6 on average (11 too low). The worst was a magnetic solute, too low by a factor of 4.9 in r²SCAN, but within a quarter in three other functionals. The main method differed from 6 less certain values, among them Ru's only two, by a factor of 2.3 on average. We found no measurement for Rh, Ir or a compound."], "members": [{"member": "H bound to a vacancy on the Cu site 4i (number 1)", "r²SCAN": 5.95, "PBEsol": 5.68, "RPBE": 5.8, "LAK": 5.93}, {"member": "N bound to a vacancy on the Cu site 4i (number 1)", "note": "Another form lies within 0.04 eV, and may be the real one.", "r²SCAN": 19.9, "PBEsol": 19.4, "RPBE": 19.0, "LAK": 20.0}, {"member": "F bound to a vacancy on the Cu site 4i (number 1)", "r²SCAN": 16.0, "PBEsol": 15.2, "RPBE": 15.0, "LAK": 16.2}, {"member": "Mg", "note": "In r²SCAN it lies 0.4 eV above two separate defects, Mg on the Al site 4i (number 1) and Al on the Cu site 4i (number 1), so it's probably only metastable against parting into those.", "r²SCAN": 2.25, "PBEsol": 2.14, "RPBE": 2.02, "LAK": 2.18}, {"member": "Si", "r²SCAN": 7.36, "PBEsol": 7.15, "RPBE": 7.76, "LAK": 7.53}, {"member": "Cl bound to a vacancy on the Cu site 4i (number 1)", "note": "A host atom has moved 0.86 Å from its site, so the name says only how the defect began, and the method is less reliable for it.", "r²SCAN": 23.2, "PBEsol": 22.2, "RPBE": 21.6, "LAK": 23.1}, {"member": "Ti", "r²SCAN": 36.2, "PBEsol": 36.8, "RPBE": 34.9, "LAK": 35.9}, {"member": "Co", "note": "Its final runs have a smearing of 0.03 eV, in place of our usual 0.1, unless this note says otherwise.", "r²SCAN": 4.92, "PBEsol": 4.43, "RPBE": 4.48, "LAK": 5.17}, {"member": "Ni", "r²SCAN": 0.921, "PBEsol": 0.838, "RPBE": 0.865, "LAK": 0.975}, {"member": "Ru", "r²SCAN": 13.0, "PBEsol": 12.1, "RPBE": 11.7, "LAK": 13.2}, {"member": "W", "r²SCAN": 39.9, "PBEsol": 38.2, "RPBE": 36.8, "LAK": 39.9}], "agreement": {"margin": 0.1, "all methods": {"on_each_member's_sign": {"agree": 11, "disagree": 0}, "on_each_pair's_order": {"agree": 55, "disagree": 0}}, "PBEsol against r²SCAN": {"on_each_member's_sign": {"agree": 11, "disagree": 0}, "on_each_pair's_order": {"agree": 55, "disagree": 0}, "mean_difference": -0.497, "mean_absolute_difference_as_percent_of_the_mean_size": 3.9, "mean_absolute_difference_in_changes_between_members_as_percent_of_their_mean_size": 4.5}, "RPBE against r²SCAN": {"on_each_member's_sign": {"agree": 11, "disagree": 0}, "on_each_pair's_order": {"agree": 55, "disagree": 0}, "mean_difference": -0.88, "mean_absolute_difference_as_percent_of_the_mean_size": 6.2, "mean_absolute_difference_in_changes_between_members_as_percent_of_their_mean_size": 7.1}, "LAK against r²SCAN": {"on_each_member's_sign": {"agree": 11, "disagree": 0}, "on_each_pair's_order": {"agree": 55, "disagree": 0}, "mean_difference": 0.044, "mean_absolute_difference_as_percent_of_the_mean_size": 0.9, "mean_absolute_difference_in_changes_between_members_as_percent_of_their_mean_size": 1.2}}}]}